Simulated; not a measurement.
{"subject": "A step of wet etching: the Si–H bond of SiH(GeH₃)F–H, attacked in water by peracetic acid, as an oxidant, with 3 further water molecules", "context": "The cluster is a free molecule that stands for one site of SiGe, with no lattice to hold it. The etchant is met in mixtures of HF, H₂O₂ and acetic acid. Clusters and etchants are crossed systematically, so this needn't be a workable etch, and one step's rate isn't a film's etch rate.", "cluster_smiles": "F[SiH:1]([GeH3])[H:2]", "etchant_smiles": "[OH:3][O:4]C(C)=O", "numbered_atoms": "1 is the centre, 2 leaves it, and 3 or an atom like it attacks, and parts from 4. Protons on N, O, S and halogens are free to move, so the names are of the starting forms.", "total_charge": 0, "method": {"search": "A learned potential (OrbMol-v2), with a correction for the solvent that we fitted to DFT, searched at random for the complexes, intermediates and saddles, with protons passing directly or by way of the other molecules. It kept only paths on which the named etchant breaks the named bond, though a water may bind the centre too, and which leave the cluster's other bonds whole. So an attack by another of the molecules, on another bond or on a capping group may be faster. Most of that search ran on a quicker network that we taught to copy the potential, which then refined the lowest. All structures are closed shells, so no path by way of radicals, or of the solid's own electrons and holes, was searched.", "structures_and_vibrations": "B3LYP-D4 in PySCF, in a C-PCM continuum of water with SMD's radii (but at least 2 Å for metals), then converged the lowest candidates, followed each saddle downhill to both its ends by relaxations in short steps, and gave the vibrations, by differences of its forces. Its basis is def2-SVP on H to F, and def2-TZVP on heavier atoms without the main groups' f functions, with diffuse functions on N, chalcogens and halogens. Every structure, vibration and energy here is from DFT or beyond. ", "energies": "Final energies are single points by PySCF, in the def2-TZVPD basis with density fitting, in SMD's continuum of water at 25 °C, with SMD18's radii for Br and I and at least 2 Å for each metal. Elements past Kr have def2's scalar-relativistic core potentials, and there is no other relativity, no spin–orbit coupling and no counterpoise correction. The second continuum is C-PCM, with 1.2 times the van der Waals radii (1.32 Å for H, and at least 2.4 Å for metals) and no surface tensions. The values in a vacuum are on the same structures. There most ions with two or more negative charges don't bind their last electrons, which only the basis holds in. CCSD(T) is a composite estimate of its basis limit in a vacuum, with ωB97M-V's solvation energy added: Hartree–Fock in quadruple zeta, MP2's correlation extrapolated from triple and quadruple zeta (both by PySCF), and Psi4's DLPNO-CCSD(T) less its local MP2 in triple zeta, with its normal cut-offs, but for a tight one on pairs and looser ones on triples. The bases are jun-cc-pV(n+d)Z for H, B to F and Al to Cl, cc-pwCVnZ for the d block, and aug-cc-pwCVnZ less its highest diffuse shell for the heavier p block, with core potentials from Cu on. The d block's outer cores and the heavier p block's d shells are correlated, and other cores are frozen. On 14 small reactions of ours, the local approximation was 0.014 eV (0.6% of their mean size) from canonical CCSD(T) on average, and at most 0.04 eV (3%), and bound every complex a little too weakly.", "charges_and_bond_orders": "Charges, Wiberg's bond orders (both in intrinsic atomic orbitals) and frontier levels are ωB97M-V's in SMD. Atoms are numbered by their lines in that point's own structure, and angles are in degrees.", "free_energies": "A free energy adds to each method's energy the zero-point and thermal terms of a rigid rotor and harmonic oscillator, with Grimme's free-rotor entropy for soft modes, at 1 mol/L. Each state is the lowest arrangement that was found for it, with no symmetry number or entropy of conformers, so values are for one bond. Changes of conformer and of hydrogen bonds, the moves of protons away from an intermediate's centre or within the reactants' and products' complexes, and a metal's uptake of water are all taken to be fast.", "barriers_and_rates": "The barrier is the largest rise in free energy along the path, from the separate reactants, their complex, or any intermediate that is reached before that rise's top. B3LYP-D4, with estimated thermal terms, judges which minima off the path are so reached. But where such a minimum seemed deep enough to raise the barrier, and its way in lay within about 30 kJ/mol of that top, ωB97M-V at 25 °C settles it for all methods. Every method's barrier is along the path that is lowest by ωB97M-V, which needn't be its own lowest. Rates are Eyring's, with no tunnelling or recrossing. The continuum is that of pure water at 25 °C at every temperature, which is a rough stand-in for a hot or concentrated bath, and its own entropy is counted in the energy. Bringing molecules together costs a gas's entropy here, so a barrier from the separate reactants probably grows too fast with temperature, by roughly 15 kJ/mol in 100 K, and these rates give no reliable activation energy."}, "known_errors": "These calculations missed their check against measurements, in every method. On 31 measured rates of molecules in water, ωB97M-V's barriers are 13 kJ/mol (17%) off on average, which is over a hundredfold in rate. It orders 49 of 53 clearly different pairs of molecules' rates rightly, but its differences are about as far off as the measured ones are large. Against 19 etch rates of Si, Ge and their compounds, each taken as one site's barrier, it's 27 kJ/mol (30%) off, and orders only 16 of 21 clear pairs rightly, so it doesn't predict selectivities. Its 22 activation energies are 30 kJ/mol (51%) too low on average. No molecule tested an oxidation, fluoride's attack on Si, or any bond of Si or Ge but Si–O, and nothing tested HfO₂, ZrO₂, a low-k film or any III–V compound but AlN. For Si–Si and Si–H bonds, ωB97M-V's barriers are 4 kJ/mol (5%) off on average against five etch rates of silicon, in baths with no oxidant. In our oxidations by peroxides, ωB97M-V is on average 14 kJ/mol (about 12% of the barrier) above CCSD(T) at 100 highest saddles whose O–O is over 1.7 Å, by up to 49, but on average level with it at 292 shorter ones. So a barrier with a long O–O is probably too high, and its choice between two mechanisms with unlike O–O lengths is unreliable. The products' complex is the lowest oxidised form that was found, which may lie further steps beyond the last saddle. In our own tests, three new searches in place of the one, with an earlier and less thorough way of following them up, moved 102 barriers by 4 kJ/mol (6%) on average, 13 of them by over 10, and by at most 26. Converging and vibrating the structures again in a triple-zeta basis on every atom moved 21 smaller cases' barriers by 1.2 kJ/mol (1.4%) on average, and by at most 4. The forces leave out the grid's response. Adding it, on a finer grid, moved 34 structures' free energies by 0.3 kJ/mol on average (0.4% of a typical barrier), and by at most 3.", "separate_reactants": {"about": "The zero of every level is the cluster alone at 1 mol/L, and the etchant together with its waters at 1 mol/L, each in the continuum.", "cluster": {"centre": "Si2", "centre's_charge": 0.96, "centre's_neighbours": [{"atoms": "Si2–H4", "group": "H, which leaves", "length_ang": 1.482, "bond_order": 0.92, "charge": -0.16}, {"atoms": "Si2–F1", "group": "F", "length_ang": 1.641, "bond_order": 0.6, "charge": -0.6, "hydrogen_bonds_accepted": 0, "angle_from_the_leaving_atom": 106}, {"atoms": "Si2–Ge3", "group": "GeH₃", "length_ang": 2.388, "bond_order": 0.97, "charge": 0.2, "angle_from_the_leaving_atom": 113}, {"atoms": "Si2–H5", "group": "H", "length_ang": 1.482, "bond_order": 0.92, "charge": -0.16, "angle_from_the_leaving_atom": 110}], "highest_filled_eV": -10.091, "lowest_empty_eV": 0.988}, "etchant_with_its_waters": {"molecules": "C₂H₄O₃ + 3 H₂O", "highest_filled_eV": -11.032}}, "mechanism": "oxidation in several steps", "lowest_path_found": [{"point": "the reactants' complex", "molecules": "C₂H₄O₃ + GeSiH₅F + 3 H₂O", "free_energy_at_25_C_kJ_per_mol": {"ωB97M-V": 22.0, "PBE0-D3(BJ)": 23.9, "r²SCAN-D4": 23.9, "LC-ωPBE-D3(BJ)": 22.2, "ωB97M-V in C-PCM": 27.4}, "energy_without_thermal_terms_by_ωB97M-V_kJ_per_mol": -32.7, "centre": "Si2", "centre's_charge": 0.93, "centre's_neighbours": [{"atoms": "Si2–H4", "group": "H, which leaves", "length_ang": 1.474, "bond_order": 0.92, "charge": -0.17}, {"atoms": "Si2–F1", "group": "F", "length_ang": 1.664, "bond_order": 0.55, "charge": -0.62, "hydrogen_bonds_accepted": 0, "angle_from_the_leaving_atom": 102}, {"atoms": "Si2–Ge3", "group": "GeH₃", "length_ang": 2.387, "bond_order": 0.97, "charge": 0.19, "angle_from_the_leaving_atom": 116}, {"atoms": "Si2–H13", "group": "H", "length_ang": 1.478, "bond_order": 0.92, "charge": -0.16, "angle_from_the_leaving_atom": 114}]}, {"point": "saddle 1", "what": "Between the two ends of its descents, Si2–O5 forms and H23 moves from O5 to O11.", "unstable_mode_per_cm": "214i", "that_mode_mostly_changes": ["O5–H23", "O11–H23"], "free_energy_at_25_C_kJ_per_mol": {"ωB97M-V": 37.7, "PBE0-D3(BJ)": 34.4, "r²SCAN-D4": 29.0, "LC-ωPBE-D3(BJ)": 35.4, "ωB97M-V in C-PCM": 45.6}, "energy_without_thermal_terms_by_ωB97M-V_kJ_per_mol": -14.6, "centre": "Si2", "centre's_charge": 0.95, "centre's_neighbours": [{"atoms": "Si2–H4", "group": "H, which leaves", "length_ang": 1.481, "bond_order": 0.91, "charge": -0.18}, {"atoms": "Si2–F1", "group": "F", "length_ang": 1.71, "bond_order": 0.48, "charge": -0.66, "hydrogen_bonds_accepted": 0, "angle_from_the_leaving_atom": 96}, {"atoms": "Si2–Ge3", "group": "GeH₃", "length_ang": 2.393, "bond_order": 0.95, "charge": 0.17, "angle_from_the_leaving_atom": 119}, {"atoms": "Si2–O5", "group": "O(O)", "length_ang": 2.06, "bond_order": 0.31, "charge": -0.45, "hydrogen_bonds_accepted": 1, "angle_from_the_leaving_atom": 86}, {"atoms": "Si2–H13", "group": "H", "length_ang": 1.484, "bond_order": 0.89, "charge": -0.19, "angle_from_the_leaving_atom": 120}], "other_changing_bonds": [{"atoms": "O5–H23", "length_ang": 1.296, "bond_order": 0.34}, {"atoms": "O11–H23", "length_ang": 1.134, "bond_order": 0.49}]}, {"point": "intermediate 1", "what": "an adduct", "molecules": "GeSiC₂H₈O₃F⁻ + H₃O⁺ + 2 H₂O", "free_energy_at_25_C_kJ_per_mol": {"ωB97M-V": 37.6, "PBE0-D3(BJ)": 34.5, "r²SCAN-D4": 29.5, "LC-ωPBE-D3(BJ)": 37.3, "ωB97M-V in C-PCM": 50.8}, "energy_without_thermal_terms_by_ωB97M-V_kJ_per_mol": -15.3, "centre": "Si2", "centre's_charge": 0.96, "centre's_neighbours": [{"atoms": "Si2–H4", "group": "H, which leaves", "length_ang": 1.488, "bond_order": 0.88, "charge": -0.19}, {"atoms": "Si2–F1", "group": "F", "length_ang": 1.729, "bond_order": 0.46, "charge": -0.67, "hydrogen_bonds_accepted": 0, "angle_from_the_leaving_atom": 93}, {"atoms": "Si2–Ge3", "group": "GeH₃", "length_ang": 2.401, "bond_order": 0.94, "charge": 0.15, "angle_from_the_leaving_atom": 118}, {"atoms": "Si2–O5", "group": "O(O)", "length_ang": 1.968, "bond_order": 0.37, "charge": -0.49, "hydrogen_bonds_accepted": 1, "angle_from_the_leaving_atom": 79}, {"atoms": "Si2–H13", "group": "H", "length_ang": 1.483, "bond_order": 0.9, "charge": -0.19, "angle_from_the_leaving_atom": 122}], "imaginary_modes_counted_as_real_per_cm": ["18i"]}, {"point": "saddle 2", "what": "Between the two ends of its descents, H4–O5 forms, Si2–H4 breaks, O5–O6 breaks and H23 moves from O11 to O9.", "unstable_mode_per_cm": "546i", "that_mode_mostly_changes": ["H4–O5", "O5–O6"], "free_energy_at_25_C_kJ_per_mol": {"ωB97M-V": 90.4, "PBE0-D3(BJ)": 73.9, "r²SCAN-D4": 43.0, "LC-ωPBE-D3(BJ)": 104.6, "ωB97M-V in C-PCM": 97.1}, "energy_without_thermal_terms_by_ωB97M-V_kJ_per_mol": 41.8, "centre": "Si2", "centre's_charge": 1.05, "centre's_neighbours": [{"atoms": "Si2–H4", "group": "H, which leaves", "length_ang": 1.58, "bond_order": 0.62, "charge": -0.19}, {"atoms": "Si2–F1", "group": "F", "length_ang": 1.72, "bond_order": 0.45, "charge": -0.62, "hydrogen_bonds_accepted": 1, "angle_from_the_leaving_atom": 162}, {"atoms": "Si2–Ge3", "group": "GeH₃", "length_ang": 2.401, "bond_order": 0.91, "charge": 0.14, "angle_from_the_leaving_atom": 93}, {"atoms": "Si2–O5", "group": "O(O)", "length_ang": 1.724, "bond_order": 0.63, "charge": -0.53, "hydrogen_bonds_accepted": 0, "angle_from_the_leaving_atom": 67}, {"atoms": "Si2–H13", "group": "H", "length_ang": 1.489, "bond_order": 0.87, "charge": -0.2, "angle_from_the_leaving_atom": 96}], "other_changing_bonds": [{"atoms": "H4–O5", "length_ang": 1.819, "bond_order": 0.16}, {"atoms": "O5–O6", "length_ang": 1.634, "bond_order": 0.73}, {"atoms": "O9–H23", "length_ang": 1.56, "bond_order": 0.17}, {"atoms": "O11–H23", "length_ang": 1.023, "bond_order": 0.65}]}, {"point": "the products' complex", "molecules": "GeSiH₅OF + C₂H₄O₂ + 3 H₂O", "free_energy_at_25_C_kJ_per_mol": {"ωB97M-V": -426.3, "PBE0-D3(BJ)": -423.8, "r²SCAN-D4": -420.7, "LC-ωPBE-D3(BJ)": -428.7, "ωB97M-V in C-PCM": -421.5}, "energy_without_thermal_terms_by_ωB97M-V_kJ_per_mol": -485.9, "centre": "Si2", "centre's_charge": 1.29, "centre's_neighbours": [{"atoms": "Si2–H4", "group": "H(O), which leaves", "length_ang": 2.284, "bond_order": 0, "charge": 0.39}, {"atoms": "Si2–F1", "group": "F", "length_ang": 1.644, "bond_order": 0.58, "charge": -0.59, "hydrogen_bonds_accepted": 1}, {"atoms": "Si2–Ge3", "group": "GeH₃", "length_ang": 2.389, "bond_order": 0.94, "charge": 0.17}, {"atoms": "Si2–O5", "group": "OH", "length_ang": 1.638, "bond_order": 0.8, "charge": -0.89, "hydrogen_bonds_accepted": 1}, {"atoms": "Si2–H13", "group": "H", "length_ang": 1.477, "bond_order": 0.89, "charge": -0.17}]}], "barrier": {"at_25_C_kJ_per_mol": {"ωB97M-V": 90.4, "PBE0-D3(BJ)": 73.9, "r²SCAN-D4": 43.0, "LC-ωPBE-D3(BJ)": 104.6, "ωB97M-V in C-PCM": 97.1}, "range_over_the_methods_kJ_per_mol": 61.6, "that_range_as_percent_of_ωB97M-V's_barrier": 68, "by_ωB97M-V_it_runs": "from the separate reactants to saddle 2", "its_parts_by_ωB97M-V_kJ_per_mol": {"energy_in_a_vacuum": 72.0, "the_continuum": -30.2, "zero_point_energy": -1.1, "thermal_enthalpy": 0.6, "minus_T_times_entropy": 49.2}, "the_same_rise_by_the_structures'_B3LYP-D4_kJ_per_mol": 75.2}, "rates": [{"celsius": 25, "barrier_by_ωB97M-V_kJ_per_mol": 90.4, "log10_of_the_rate_per_second_with_1_mol_per_L_of_etchant": {"ωB97M-V": -3.0, "PBE0-D3(BJ)": -0.2, "r²SCAN-D4": 5.3, "LC-ωPBE-D3(BJ)": -5.5, "ωB97M-V in C-PCM": -4.2}, "log10_of_the_dilute_rate_constant_from_the_separate_reactants_by_ωB97M-V_L_per_mol_s": -3.0}, {"celsius": 80, "barrier_by_ωB97M-V_kJ_per_mol": 100.1, "log10_of_the_rate_per_second_with_1_mol_per_L_of_etchant": {"ωB97M-V": -1.9, "PBE0-D3(BJ)": 0.5, "r²SCAN-D4": 5.1, "LC-ωPBE-D3(BJ)": -4.0, "ωB97M-V in C-PCM": -2.9}}], "net_reaction": {"about": "That bond's reaction with the neutral reagent, between separate molecules in the continuum with no explicit water, each at 1 mol/L but for water, which is pure. The path's own products may differ from these, as by taking up water. Against eight measured equilibria, ωB97M-V's net reactions are 28 kJ/mol (109%) too favourable for the four in which HF replaces a borate's OH, and 6 (47%) off on average for the rest.", "smiles": "CC(=O)OO + F[SiH2][GeH3] >> CC(=O)O + O[SiH](F)[GeH3]", "free_energy_at_25_C_kJ_per_mol": {"ωB97M-V": -443.1, "PBE0-D3(BJ)": -434.1, "r²SCAN-D4": -430.6, "LC-ωPBE-D3(BJ)": -444.4, "CCSD(T)": -451.8, "ωB97M-V in C-PCM": -438.7}, "energy_without_thermal_terms_by_ωB97M-V_kJ_per_mol": -451.9}, "other_saddles_or_held_points": {"about": "These are the structures' own B3LYP-D4 energies, with no thermal terms, above the reactants' complex. None is on the paths above.", "list": [{"between": ["the reactants' complex", "the products' complex"], "is_a_saddle": true, "energy_kJ_per_mol": 73.1, "changing_bonds_ang": ["Si–H 1.58", "H–O 1.73", "O–O 1.69", "O–H 1.35", "O–H 1.10"]}]}, "starts_in_the_search": 7193, "series": ["Si(GeH₃)–H, with H or F on the centre, in which what changes is the number of F groups on the centre", "SiH(GeH₃)F–H with each etchant"], "structures_ang": {"the separate cluster": ["F -0.662 1.178 1.840", "Si -0.801 -0.129 0.857", "Ge 0.796 0.071 -0.906", "H -0.567 -1.313 1.717", "H -2.202 -0.131 0.372", "H 0.481 1.301 -1.776", "H 2.213 0.217 -0.321", "H 0.741 -1.195 -1.783"], "the reactants' complex": ["F 1.439 -2.904 -1.428", "Si 0.778 -1.383 -1.570", "Ge 2.581 0.091 -1.047", "H -0.324 -1.434 -0.592", "O -2.463 0.536 1.527", "O -1.642 -0.595 1.832", "C -0.382 -0.259 2.177", "C 0.409 -1.476 2.546", "O 0.031 0.884 2.192", "O -0.223 2.724 0.093", "O -0.454 0.869 -1.856", "O -2.938 0.161 -1.016", "H 0.324 -1.370 -2.977", "H 2.320 0.847 0.269", "H 3.898 -0.701 -0.887", "H 2.783 1.131 -2.167", "H -2.665 0.371 0.545", "H 0.660 -1.410 3.616", "H 1.349 -1.462 1.975", "H -0.142 -2.403 2.351", "H -0.209 2.143 0.883", "H 0.637 3.171 0.100", "H -0.304 1.592 -1.189", "H -0.303 1.274 -2.724", "H -2.068 0.378 -1.437", "H -3.093 -0.775 -1.214"], "saddle 1": ["F 1.776 2.990 -2.245", "Si 1.039 1.927 -1.126", "Ge 2.389 0.007 -1.590", "H 1.337 2.743 0.074", "O -0.058 0.732 0.144", "O 0.590 0.484 1.395", "C 0.600 -0.818 1.737", "C 1.350 -1.026 3.017", "O 0.076 -1.694 1.075", "O -3.451 -0.465 -0.974", "O -2.388 1.244 0.591", "O -1.172 -1.849 -1.413", "H -0.312 1.991 -1.739", "H 1.609 -0.998 -2.472", "H 3.684 0.364 -2.358", "H 2.810 -0.758 -0.316", "H -2.619 1.025 1.511", "H 2.299 -1.528 2.771", "H 0.766 -1.694 3.666", "H 1.562 -0.079 3.529", "H -3.778 -0.066 -1.796", "H -2.889 0.578 -0.022", "H -1.287 1.029 0.428", "H -0.694 -1.690 -0.568", "H -0.598 -1.459 -2.091", "H -2.642 -0.989 -1.230"], "intermediate 1": ["F -4.438 0.784 -0.009", "Si -2.732 0.659 -0.260", "Ge -2.389 -0.849 1.576", "H -2.499 2.109 -0.023", "O -0.798 0.782 -0.602", "O -0.273 -0.470 -1.075", "C 0.722 -0.335 -1.964", "C 1.199 -1.674 -2.440", "O 1.171 0.741 -2.322", "O 2.695 2.171 -0.400", "O 0.830 1.434 1.219", "O 1.421 -0.788 2.411", "H -2.867 0.107 -1.630", "H -1.213 -1.836 1.380", "H -2.067 -0.060 2.870", "H -3.638 -1.707 1.891", "H 0.115 1.173 0.507", "H 2.276 -1.754 -2.227", "H 1.066 -1.718 -3.532", "H 0.658 -2.501 -1.964", "H 2.302 1.741 -1.188", "H 3.559 1.744 -0.280", "H 1.640 1.734 0.674", "H 1.079 0.580 1.717", "H 1.532 -0.699 3.371", "H 0.649 -1.369 2.301"], "saddle 2": ["F -0.682 1.120 1.306", "Si 0.487 0.470 2.388", "Ge 1.572 2.568 2.820", "H 1.693 -0.374 2.961", "O 1.105 -0.686 1.269", "O 0.379 -0.785 -0.192", "C 1.082 -0.260 -1.163", "C 2.444 0.301 -0.903", "O 0.563 -0.251 -2.293", "O -2.408 -3.292 -2.396", "O -1.970 -0.743 -2.365", "O -2.791 0.148 -0.118", "H -0.513 0.036 3.403", "H 2.137 2.610 4.262", "H 0.676 3.820 2.651", "H 2.786 2.765 1.878", "H -2.324 -0.374 -1.468", "H 2.364 1.160 -0.220", "H 3.076 -0.450 -0.408", "H 2.892 0.620 -1.850", "H -2.208 -3.691 -3.259", "H -1.836 -3.761 -1.766", "H -0.959 -0.585 -2.363", "H -2.127 -1.751 -2.378", "H -3.411 0.891 -0.197", "H -2.030 0.493 0.400"], "the products' complex": ["F -2.533 0.368 0.929", "Si -2.236 0.296 -0.687", "Ge -2.152 -2.014 -1.287", "H 0.028 0.557 -0.844", "O -0.820 1.072 -0.961", "O 1.350 -0.427 -0.860", "C 1.608 -1.434 -0.194", "C 2.329 -2.618 -0.764", "O 1.255 -1.573 1.063", "O 0.068 0.344 2.302", "O -0.200 3.662 -0.215", "O 1.294 2.721 1.874", "H -3.305 1.109 -1.301", "H -1.680 -2.150 -2.747", "H -1.171 -2.760 -0.367", "H -3.551 -2.645 -1.151", "H 0.792 3.150 1.135", "H 2.815 -2.355 -1.712", "H 3.061 -3.012 -0.046", "H 1.584 -3.409 -0.950", "H 1.218 3.332 2.622", "H 0.766 -0.762 1.455", "H 0.303 4.086 -0.926", "H -0.449 2.777 -0.568", "H 0.489 1.234 2.158", "H -0.862 0.449 2.042"]}, "run_times": ["search by a learned potential (OrbMol-v2) plus a model of solvation (26 atoms): 873 s on 32 vCPUs (AMD EPYC).", "convergence of saddles, with the descents to their ends, by B3LYP-D4 in C-PCM water, in PySCF, 3 runs (26 atoms): 1,104 to 2,022 s each on 8 vCPUs (AMD EPYC).", "relaxation of the lowest candidates by B3LYP-D4 in C-PCM water, in PySCF, 3 runs (26 atoms): 452 to 629 s each on 8 vCPUs (AMD EPYC, Intel Xeon).", "vibrations by B3LYP-D4 in C-PCM water, in PySCF, 6 runs (18 to 26 atoms): 214 to 963 s each on 16 vCPUs (AMD EPYC, Intel Xeon).", "def2-TZVPD single points in PySCF, in four functionals in SMD water, and in ωB97M-V also in C-PCM and a vacuum, 12 runs (8 to 26 atoms): 44 to 1,363 s each on 4 vCPUs (AMD EPYC).", "search by a learned potential (OrbMol-v2) plus a model of solvation, 4 runs (8 to 9 atoms): 22 to 279 s each on 4 vCPUs (AMD EPYC).", "relaxation of the lowest candidates by B3LYP-D4 in C-PCM water, in PySCF, 5 runs (8 to 18 atoms): 24 to 246 s each on 4 vCPUs (AMD EPYC).", "vibrations by B3LYP-D4 in C-PCM water, in PySCF, 4 runs (8 to 9 atoms): 50 to 109 s each on 4 vCPUs (AMD EPYC).", "search by a learned potential (OrbMol-v2) plus a model of solvation (18 atoms): 634 s on 16 vCPUs (AMD EPYC)."]}